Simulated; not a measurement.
{"material": "amorphous SiO₂/largely crystalline HfO₂ with an oxide layer of 50% Po and 50% Zr", "family": "dipole layers between amorphous silica and largely crystalline hafnia", "design": {"dopant": "Zr", "codopant": "Po", "share": 50}, "added_cations_1e14_per_cm2": {"Po": 3.63, "Zr": 3.63}, "method": "Learned potentials made this structure. NEP89 quenched the two films, and PET-MAD relaxed them, and then, with every mass set to 25 u, melted the middle of the stack at 5000 K, held it at 3200 K for 4.5 ps, cooled it to 1400 K in 9 ps and then to 100 K, and relaxed it. r²SCAN at 500 eV (PAW, Γ point, dipole correction) then relaxed it for up to 12 steps, towards 0.12 eV/Å. Atoms tagged 0 stayed where the potentials put them, and those tagged 2 moved as one body. The undoped stacks' and crystalline oxides' values were calculated beforehand in the DFT code, with the same PAW files. A threshold shift is the vacuum step of a blank, which is the same stack with a layer of HfO₂, less this stack's.", "check_against_measurements": "This method missed its check: for six elements, differences between mean shifts were 0.32 V off, where 0.25 was allowed and predicting no change gives 0.44. That supports a large change's direction, and not its size. The other quantities are unchecked. No measured shift was compared for Po. No measured shift was compared for Zr.", "limits": "There is no silicon channel, gate metal or fixed charge, and the layer was put at the interface by hand. The potentials have no explicit long-range electrostatics. PET-MAD's energies favour large dipoles more than r²SCAN's do, so it probably exaggerates differences between layers. The slab's free faces can set its gap. The melt's height is fixed by an assumed volume for each oxide, which the added thickness mostly repeats.", "note": "This is one small glass. Its step scatters from glass to glass by 0.6 to 1.2 V, depending on the layer, so only the mean of many is a prediction. A state's shares are as the DFT code divides it among the atoms, and another division would give other shares.", "zero_of_the_shifts": "The blank only adds HfO₂ to HfO₂, which should shift nothing, yet its vacuum step lies 0.26 ± 0.05 V from that of the stack with no layer, for an unknown cause. So the zero of these shifts is unsure by about that much, and those from the blank were mostly more negative than the measured ones.", "threshold_shift_of_all_cells_V": {"mean": -0.656, "standard_error": 0.065, "cells": 125, "mean_from_the_stack_with_no_layer": -0.385}, "r2SCAN": {"vacuum_step_hafnia_less_silica_eV": -0.843, "slab_gap_eV": 3.304, "highest_filled_state_shares": {"O": 0.95, "Si": 0.0, "Hf": 0.04, "Zr": 0.0, "Po": 0.0}, "lowest_empty_state_shares": {"O": 0.47, "Si": 0.03, "Hf": 0.01, "Zr": 0.02, "Po": 0.48}, "threshold_shift_V": -0.173, "largest_force_left_eV_per_angstrom": 0.058, "dopants": {"Po": {"effective_coordination_number": 3.32, "oxygen_bond_angstrom": 2.064, "share_of_its_oxygens_on_Si": 0.46, "share_of_its_oxygens_on_Hf": 0.23}, "Zr": {"effective_coordination_number": 5.29, "oxygen_bond_angstrom": 2.068, "share_of_its_oxygens_on_Si": 0.35, "share_of_its_oxygens_on_Hf": 0.6}}, "Si_O_Si_bridges": 42, "oxygens_on_one_Si": 12, "O_O_bonds": 0}, "structure_from_the_learned_potentials": {"cell_angstrom": [10.5, 10.5, 30.0], "elements": "O Si O O O Si Si Si Si O O Si O O O O Si O O O O O O Si O Si O O O O O Si O O O O Si O O Si O O Si O Si Si O O O Si Si Si Si O Si Si O Si O O O Si Si O O O O O O O O O O Hf O O O Hf Hf Hf O O O Hf O O O O Hf Hf Hf Hf O Hf Hf O O O O O Hf Hf O O O Hf Hf Hf O O O O O O O Hf O O O O O O O Hf O O Hf Hf Hf O O Hf O O O O Hf O O O O O O Hf Zr O O O Zr Po O Zr O Po O O O Zr O O O O Po O O O Po O", "tags": "100111011111110000011000110101110111101010111000010100011101000001110001222211122121211111112122112221212221222211121112211212122111221122112212111111111111111111111111", "positions_angstrom": [[4.923, 9.868, 12.677], [4.524, 10.298, 6.145], [1.972, 4.996, 6.691], [3.246, 10.48, 10.147], [4.475, 5.366, 10.943], [1.671, 2.517, 11.772], [3.104, 3.962, 7.261], [1.006, 7.136, 12.518], [5.758, 9.034, 11.576], [1.075, 9.332, 9.695], [5.582, 7.484, 12.08], [1.21, 9.619, 13.78], [1.144, 1.47, 10.64], [7.155, 3.398, 10.943], [4.598, 0.019, 7.783], [3.506, 0.895, 5.482], [0.924, 6.164, 7.156], [7.426, 4.479, 6.538], [9.435, 8.549, 8.855], [2.632, 7.332, 12.535], [7.367, 9.308, 11.775], [1.912, 10.171, 7.087], [0.801, 6.593, 8.725], [9.848, 1.529, 6.489], [0.49, 8.147, 13.718], [5.808, 5.952, 11.63], [3.828, 8.836, 5.921], [5.494, 2.258, 12.816], [4.62, 3.964, 6.594], [0.067, 4.5, 15.125], [0.793, 6.295, 18.45], [0.267, 7.92, 9.583], [3.237, 8.404, 8.44], [6.498, 0.958, 10.815], [6.04, 5.171, 13.027], [0.541, 3.062, 12.834], [1.706, 10.435, 10.68], [7.57, 10.186, 7.738], [0.613, 5.634, 12.866], [2.565, 8.672, 6.965], [8.731, 1.046, 12.475], [9.697, 3.078, 6.896], [5.909, 2.392, 11.267], [5.934, 4.478, 15.67], [6.886, 4.74, 14.343], [2.15, 1.126, 6.365], [9.974, 0.565, 7.802], [9.91, 5.659, 6.772], [6.497, 2.114, 7.125], [3.689, 4.135, 10.248], [7.138, 0.727, 6.555], [7.896, 0.299, 11.344], [8.919, 4.444, 7.244], [8.658, 4.427, 8.862], [4.135, 9.626, 9.068], [7.316, 4.501, 9.771], [5.34, 9.056, 10.0], [0.916, 4.365, 13.784], [6.092, 4.233, 8.74], [1.661, 8.945, 17.124], [2.488, 2.455, 7.261], [8.942, 10.105, 8.62], [6.124, 3.7, 7.197], [1.508, 7.546, 6.482], [8.492, 1.073, 5.71], [7.054, 5.896, 10.572], [8.862, 0.247, 10.075], [0.228, 7.414, 11.118], [3.309, 4.565, 8.726], [6.03, 0.002, 5.609], [0.724, 1.404, 5.632], [2.311, 3.815, 11.042], [3.613, 2.746, 22.7], [5.363, 3.863, 22.982], [0.116, 5.273, 22.5], [5.356, 5.234, 24.45], [10.406, 9.126, 18.898], [7.201, 0.264, 20.374], [7.151, 5.444, 20.379], [7.116, 1.28, 24.091], [7.114, 0.023, 22.509], [6.05, 8.368, 15.703], [1.862, 10.484, 24.463], [5.353, 2.808, 19.307], [7.11, 7.997, 22.692], [5.366, 9.354, 20.888], [1.864, 9.317, 20.721], [8.918, 6.635, 20.095], [1.985, 8.046, 18.941], [3.604, 0.246, 20.376], [0.138, 5.404, 20.344], [1.983, 2.806, 19.102], [3.601, 5.274, 22.5], [8.986, 2.328, 18.366], [8.867, 3.862, 22.984], [8.86, 5.236, 24.451], [1.835, 1.366, 20.595], [1.754, 3.607, 17.069], [8.868, 10.484, 24.461], [5.364, 10.484, 24.464], [5.361, 9.114, 22.991], [3.584, 5.548, 20.374], [3.61, 0.022, 22.507], [3.71, 9.367, 18.914], [0.116, 2.747, 22.702], [3.607, 6.525, 24.085], [1.864, 3.864, 22.988], [0.134, 0.094, 20.378], [0.115, 0.024, 22.503], [0.109, 7.998, 22.695], [5.367, 2.427, 24.511], [1.856, 7.677, 24.515], [8.798, 4.247, 20.884], [5.407, 6.63, 20.658], [3.68, 1.643, 18.822], [3.615, 1.277, 24.091], [0.327, 0.012, 14.81], [3.045, 6.521, 15.49], [3.683, 6.887, 18.794], [1.866, 2.426, 24.518], [5.361, 7.674, 24.513], [9.031, 6.532, 17.257], [6.813, 6.879, 18.472], [7.108, 6.527, 24.08], [8.916, 9.08, 16.731], [7.106, 5.273, 22.496], [5.307, 8.122, 19.276], [8.861, 9.115, 22.987], [0.115, 1.276, 24.091], [0.01, 3.816, 18.901], [5.405, 4.08, 20.897], [8.638, 8.068, 18.666], [7.117, 2.748, 22.697], [8.857, 7.677, 24.512], [7.044, 9.342, 18.915], [3.682, 4.106, 18.93], [1.859, 9.115, 22.988], [3.609, 7.998, 22.701], [7.045, 1.726, 18.753], [7.388, 0.34, 14.775], [1.86, 5.235, 24.462], [8.865, 2.427, 24.518], [8.821, 9.399, 20.875], [0.109, 6.529, 24.085], [4.214, 1.058, 13.711], [7.74, 3.407, 14.008], [6.665, 4.358, 18.711], [4.606, 2.793, 10.384], [0.193, 10.19, 16.952], [8.878, 1.746, 14.436], [1.352, 9.989, 12.207], [10.498, 4.994, 17.074], [7.746, 5.972, 14.955], [7.809, 8.774, 14.964], [2.504, 4.158, 14.117], [5.4, 1.344, 20.695], [0.478, 1.172, 18.462], [7.296, 5.468, 17.007], [3.945, 2.094, 15.402], [8.69, 3.975, 17.117], [1.854, 4.08, 20.765], [1.841, 6.629, 20.64], [3.866, 7.752, 14.206], [2.758, 1.695, 12.654], [9.224, 1.349, 16.673], [2.765, 9.621, 14.382], [3.463, 4.044, 15.911], [9.014, 1.343, 20.223]]}, "structure_after_r2SCAN": {"cell_angstrom": [10.5, 10.5, 30.0], "elements": "O Si O O O Si Si Si Si O O Si O O O O Si O O O O O O Si O Si O O O O O Si O O O O Si O O Si O O Si O Si Si O O O Si Si Si Si O Si Si O Si O O O Si Si O O O O O O O O O O Hf O O O Hf Hf Hf O O O Hf O O O O Hf Hf Hf Hf O Hf Hf O O O O O Hf Hf O O O Hf Hf Hf O O O O O O O Hf O O O O O O O Hf O O Hf Hf Hf O O Hf O O O O Hf O O O O O O Hf Zr O O O Zr Po O Zr O Po O O O Zr O O O O Po O O O Po O", "tags": "100111011111110000011000110101110111101010111000010100011101000001110001222211122121211111112122112221212221222211121112211212122111221122112212111111111111111111111111", "positions_angstrom": [[4.871, 9.843, 12.655], [4.524, 10.298, 6.145], [1.972, 4.996, 6.691], [3.244, 10.483, 10.135], [4.411, 5.41, 10.892], [1.631, 2.492, 11.702], [3.104, 3.962, 7.261], [0.925, 7.103, 12.483], [5.724, 9.019, 11.569], [1.097, 9.292, 9.665], [5.556, 7.471, 12.076], [1.141, 9.608, 13.719], [1.122, 1.448, 10.561], [7.142, 3.373, 10.933], [4.598, 0.019, 7.783], [3.506, 0.895, 5.482], [0.924, 6.164, 7.156], [7.426, 4.479, 6.538], [9.435, 8.549, 8.855], [2.548, 7.274, 12.485], [7.328, 9.305, 11.771], [1.912, 10.171, 7.087], [0.801, 6.593, 8.725], [9.848, 1.529, 6.489], [0.427, 8.131, 13.674], [5.754, 5.95, 11.585], [3.828, 8.836, 5.921], [5.44, 2.21, 12.776], [4.62, 3.964, 6.594], [-0.089, 4.355, 14.992], [0.711, 6.208, 18.275], [0.252, 7.909, 9.571], [3.237, 8.404, 8.44], [6.463, 0.944, 10.759], [5.914, 5.106, 12.947], [0.465, 3.021, 12.722], [1.694, 10.421, 10.637], [7.57, 10.186, 7.738], [0.49, 5.612, 12.82], [2.565, 8.672, 6.965], [8.651, 1.055, 12.455], [9.697, 3.078, 6.896], [5.88, 2.372, 11.238], [5.754, 4.513, 15.576], [6.747, 4.702, 14.27], [2.15, 1.126, 6.365], [9.974, 0.565, 7.802], [9.91, 5.659, 6.772], [6.497, 2.114, 7.125], [3.659, 4.14, 10.24], [7.138, 0.727, 6.555], [7.855, 0.292, 11.32], [8.919, 4.444, 7.244], [8.658, 4.427, 8.862], [4.135, 9.626, 9.068], [7.313, 4.487, 9.77], [5.33, 9.033, 9.989], [0.82, 4.311, 13.688], [6.092, 4.233, 8.74], [1.543, 8.891, 16.938], [2.488, 2.455, 7.261], [8.942, 10.105, 8.62], [6.124, 3.7, 7.197], [1.508, 7.546, 6.482], [8.492, 1.073, 5.71], [7.028, 5.881, 10.567], [8.851, 0.227, 10.078], [0.138, 7.412, 11.099], [3.309, 4.565, 8.726], [6.03, 0.002, 5.609], [0.724, 1.404, 5.632], [2.274, 3.808, 11.009], [3.476, 2.653, 22.508], [5.226, 3.77, 22.789], [-0.021, 5.18, 22.307], [5.219, 5.141, 24.258], [10.297, 9.058, 18.718], [7.05, 0.202, 20.196], [7.022, 5.372, 20.219], [6.978, 1.187, 23.899], [6.976, -0.07, 22.317], [5.887, 8.37, 15.591], [1.725, 10.391, 24.271], [5.211, 2.735, 19.124], [6.973, 7.904, 22.5], [5.228, 9.286, 20.698], [1.734, 9.244, 20.528], [8.801, 6.556, 19.955], [1.867, 7.97, 18.756], [3.471, 0.168, 20.197], [0.016, 5.343, 20.179], [1.842, 2.723, 18.933], [3.464, 5.181, 22.308], [8.841, 2.287, 18.256], [8.729, 3.769, 22.792], [8.722, 5.143, 24.259], [1.702, 1.297, 20.438], [1.62, 3.516, 16.904], [8.731, 10.391, 24.269], [5.226, 10.392, 24.272], [5.223, 9.022, 22.799], [3.454, 5.469, 20.189], [3.473, -0.071, 22.315], [3.58, 9.297, 18.724], [-0.022, 2.654, 22.51], [3.469, 6.432, 23.893], [1.726, 3.771, 22.796], [0.021, 0.024, 20.21], [-0.022, -0.069, 22.311], [-0.028, 7.905, 22.503], [5.23, 2.334, 24.318], [1.718, 7.584, 24.322], [8.648, 4.143, 20.673], [5.268, 6.56, 20.479], [3.537, 1.57, 18.651], [3.477, 1.184, 23.899], [0.225, 0.008, 14.71], [2.925, 6.508, 15.447], [3.555, 6.807, 18.612], [1.729, 2.333, 24.326], [5.224, 7.581, 24.321], [8.931, 6.453, 17.155], [6.709, 6.833, 18.341], [6.971, 6.434, 23.888], [8.774, 9.0, 16.591], [6.969, 5.18, 22.303], [5.169, 8.052, 19.101], [8.724, 9.022, 22.795], [-0.022, 1.182, 23.899], [-0.127, 3.754, 18.743], [5.254, 4.006, 20.702], [8.505, 8.044, 18.589], [6.98, 2.655, 22.505], [8.719, 7.584, 24.32], [6.891, 9.304, 18.727], [3.553, 4.044, 18.702], [1.722, 9.022, 22.796], [3.471, 7.904, 22.509], [6.911, 1.676, 18.598], [7.282, 0.316, 14.69], [1.723, 5.142, 24.269], [8.727, 2.334, 24.326], [8.675, 9.283, 20.642], [-0.028, 6.436, 23.892], [4.154, 1.032, 13.684], [7.56, 3.331, 14.034], [6.524, 4.302, 18.545], [4.583, 2.806, 10.37], [0.07, 10.126, 16.827], [8.773, 1.748, 14.409], [1.303, 9.973, 12.152], [10.36, 4.925, 16.934], [7.633, 5.934, 14.84], [7.645, 8.776, 14.872], [2.406, 4.165, 14.047], [5.257, 1.276, 20.514], [0.365, 1.118, 18.313], [7.185, 5.428, 16.896], [3.868, 2.1, 15.358], [8.548, 3.9, 16.959], [1.736, 4.012, 20.568], [1.714, 6.568, 20.471], [3.743, 7.711, 14.165], [2.706, 1.678, 12.604], [9.066, 1.273, 16.577], [2.69, 9.6, 14.322], [3.338, 4.02, 15.851], [8.883, 1.249, 20.064]]}, "run_times": ["melt and quench of 2 cells with the learned potential PET-MAD, 64 runs (168 atoms): 2,238 to 5,325 s each on 4 vCPUs (AMD EPYC, Intel Xeon).", "r²SCAN relaxation, 127 runs (168 atoms): 553 to 5,381 s each on 16 vCPUs (AMD EPYC, Intel Xeon).", "HSE06 single point, 4 runs (168 atoms): 785 to 1,457 s each on 16 vCPUs (AMD EPYC, Intel Xeon)."]}